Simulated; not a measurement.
{"formula": "Al4SiO8", "space_group": "C2/m", "property": "point defect", "of": {"defect": "P on Si's site"}, "method": {"name": "r²SCAN supercell at one k-point, searched from several starting structures in PBEsol, corrected for its size, and set against HSE06's band edges", "program": "VASP 6.6.1, with our DFT code for the band edges and the permittivity, and pydefect 0.10.1 for the correction"}, "notes": ["Charges from +1 to −1 were calculated, in a supercell of 104 atoms whose images lie 10.7 Å apart. There, at one mean-value k-point, away from Γ, VASP relaxed eleven defect structures with PBEsol, and then, with r²SCAN, the best at each charge that the defect held. A relaxation stops, often at its first step in the second functional, once it is predicted to gain under 4 meV more in the first or 8 meV in the second, and that gain is counted. One that runs out of steps may have up to 50 meV left. The size correction (after Kumagai and Oba) uses a static permittivity of 7.1 to 10.0 by axis.", "The remaining notes are on the crystal's structure and ground state.", "The gap in r²SCAN is typically 20 to 30% too narrow, by our tests."], "caution": "Some of these results are doubtful; see the notes after them.", "structure": {"cell": {"a": 11.779, "b": 2.854, "c": 9.036, "beta": 125.56}, "sites": [["Al", "4i", 0.2415, 0, 0.6399], ["Al", "4i", 0.4611, 0, 0.2804], ["Si", "2a", 0, 0, 0], ["O", "4i", 0.1116, 0, 0.6974], ["O", "4i", 0.1577, 0, 0.2116], ["O", "4i", 0.3558, 0, 0.5391], ["O", "4i", 0.4427, 0, 0.0728]], "relaxed_in": "r²SCAN", "starting_structure": "a calculated one from the Open Quantum Materials Database"}, "values": {"host_band_gap_eV": 6.63, "stable_charges": [1, 0, -1], "transition_levels": [{"charges": "+1/0", "above_valence_band_eV": 4.87, "below_conduction_band_eV": 1.76}, {"charges": "0/-1", "above_valence_band_eV": 4.96, "below_conduction_band_eV": 1.67}], "formation_energy_with_fermi_level_at_valence_band_top_eV": {"+1": -1.71, "0": 3.16, "-1": 8.12}, "formation_energy_with_fermi_level_in_mid_gap_eV": 1.61, "growth_for_these_energies": {"favours_the_defect": "most", "chemical_potentials_from_elements_at_0_K_eV": {"P": 0.0, "Si": -2.0}, "in_equilibrium_with": ["the phases into which the crystal would decompose, in its place", "elemental P", "solid Al₂O₃ from the Materials Project", "solid Al₂SiO₅ from the Materials Project", "solid AlPO₄ from the Materials Project"]}, "unpaired_electrons": {"+1": 0, "0": 1, "-1": 0}, "capture_of_a_carrier": {"charge_before": 0, "captures": "hole", "zero_phonon_line_eV": 4.87, "relaxation_energy_eV": 2.36, "mean_phonon_energy_meV": 69, "huang_rhys_factor": 34.3, "classical_barrier_to_nonradiative_capture_eV": 0.66, "emission_peak_if_radiative_eV": 2.5, "emission_width_at_300_K_eV": 1.02}}, "ground_state": {"method": "r²SCAN", "program": "our DFT code", "energy_above_hull_meV_per_atom": 61, "magnetic_order": "none"}, "notes_on_the_results": {"notes": ["Aligned by the mean electrostatic potential, HSE06's valence-band top lies 0.94 eV below r²SCAN's, and its conduction-band bottom 0.15 eV above r²SCAN's, whose gap is 5.54 eV with the supercell's settings. Unless it is said below, a deep level stays put while those edges move, so its depth changes by that edge's shift.", "At a charge of +1, it has 6 O at 1.67 to 1.78 Å, where Si had 6 O at 1.72 to 1.86 Å. At a charge of 0, with one unpaired electron and 46% of the atoms' spin on one P, it has 4 O at 1.65 to 1.73 Å, where Si had 6 O at 1.72 to 1.86 Å (of which 2 O are now 2.35 Å away). At a charge of −1, it has 4 O at 1.79 to 1.84 Å, where Si had 6 O at 1.72 to 1.86 Å (of which 2 O are now 2.43 to 2.46 Å away).", "These energies put the crystal 61 meV per atom above its competing phases of other formulas, so it is taken as level with them, which narrows the chemical potentials' range or fixes them.", "At a charge of 0 the defect can capture a hole from the valence-band top, which frees 4.87 eV. The atoms then move, by 3.4 amu^½ Å in mass-weighted distance, and give 2.36 eV to phonons, so the emission peaks at 2.50 eV. Of that relaxation, 0.44 eV is the correction for the cell's size, mostly for the ions' polarisation beyond it. The motion and its forces are only those within the cell. By the forces that set off that motion, the phonons' mean energy is 69 meV, and so the Huang–Rhys factor is 34. That makes the band 0.95 eV wide at half its height in the cold, and 1.02 eV at 300 K. The two states' parabolas cross 0.66 eV up, which is the classical barrier to capture without light. Any error in HSE06's gap passes into these energies. Stiff modes rule the phonons' mean energy, so the Huang–Rhys factor is a lower bound. The hole is taken from its band's edge, though by this method it first traps itself in this crystal, by 0.79 eV, which would lower the zero-phonon line by as much. In our tests in GaN, this method's emission peaks were 0.15 to 0.9 eV too low.", "O₂ is taken as no richer than at 1000 K and 1 bar, and all else is at 0 K. With the Fermi level less than 1.71 eV above the valence-band top its energy is below zero, so it would form until it had pushed the Fermi level back. No growth is in equilibrium with so unstable a crystal. Its own atoms' chemical potentials are on average 0.06 eV higher than those that are used, and one element's may be many times that, which would shift the formation energies, but not the levels.", "The charge 0 is stable by only 0.05 eV, which is within this method's error, so it may not be stable at all. Only the nearest neighbours are listed, so longer bonds may be left out. HSE06 often makes so wide a gap too narrow, by a few tenths of an eV or, in the widest, by over 2 eV, so levels may lie further from one edge or both than is given, and one just inside the true gap may be missed. The edges' error also passes into the formation energies of charged states, and of those with a shallow or localised carrier."], "on_the_method": {"known_error": "Twenty donors' levels were 0.15 eV from measured ones on average, but the seven deeper than 0.1 eV were 0.4 off and the worst 1.4; formation energies were 0.5 eV off for Schottky and Frenkel pairs, nearly all in halides, and a like calculation of neutral oxygen vacancies was 0.8 eV off."}}, "run_times": {"this_property": ["Our DFT code, r²SCAN single point (13 atoms, 80 k-points): 5 s on 4 vCPUs (Intel Xeon 6975P-C).", "Our DFT code, HSE06 single point with band energies (13 atoms, 48 k-points, bands at 1 k-point): 3.9 min on 16 vCPUs (AMD EPYC).", "Our DFT code, r²SCAN single point with band energies (13 atoms, 144 k-points, bands at 4 k-points): 7 s on 4 vCPUs (AMD EPYC).", "Our DFT code, r²SCAN DFPT Γ-point phonons, permittivity and Born charges with their ground state (13 atoms, 80 k-points, further k-points of its own for the field's response): 16 s on 16 vCPUs (AMD EPYC).", "pydefect, finite-size charge corrections, 12 runs: 2 to 3 s each on 4 vCPUs (AMD EPYC), summing to 28 s.", "Its runs, timed or not, include those on the perfect crystal, and any on an element, but not those behind its hull of competing phases."]}}